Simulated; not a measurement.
{"formula": "RuAsTe", "space_group": "P2_1/c", "property": "Seebeck coefficient against doping and temperature", "of": {"carriers": "holes"}, "method": {"name": "Boltzmann equation at a constant relaxation time, on HSE06's bands with spin–orbit coupling, as our own script fitted them to its levels and r²SCAN's", "program": "The DFT code and BoltzTraP2 26.3.1"}, "notes": ["BoltzTraP2 interpolated the bands from 378 k-points that symmetry leaves distinct, and misses further points near the edges by about 4 meV.", "Each mass is that of one parabolic band with as many holes and the same conductivity or Seebeck coefficient.", "The values without an axis are for grains of all orientations side by side. In so low a symmetry the axes are the conductivity's principal ones, which are found anew at each doping and temperature.", "While one sign of carrier conducts, the coefficient depends on how the relaxation time changes with energy, and not on its length. The second set of values has scattering in proportion to the density of states, which in doped crystals missed measurements by more, nearly always falling short, and sometimes had the wrong sign.", "Doping only moves the Fermi level in the static crystal's bands, which is crude at 10²¹ per cm³. Phonon drag and polarons are left out, and whether the crystal can be so doped or so heated isn't calculated."], "caution": "Some of these results are doubtful; see the notes after them.", "structure": {"cell": {"a": 6.396, "b": 6.327, "c": 6.439, "beta": 113.39}, "sites": [["Ru", "4e", 0.215, 0.009, 0.2056], ["As", "4e", 0.1462, 0.1436, 0.8309], ["Te", "4e", 0.344, 0.6247, 0.134]], "relaxed_in": "r²SCAN", "starting_structure": "a calculated one from the Materials Project"}, "values": {"net_doping_per_cm3": [1e+18, 1e+19, 1e+20, 1e+21], "seebeck_coefficient_microvolt_per_K": {"300 K": [485, 297, 174, 88], "600 K": [680, 483, 300, 148], "900 K": [758, 561, 366, 185]}, "seebeck_coefficient_with_scattering_by_density_of_states_microvolt_per_K": {"300 K": [390, 199, 33, 5], "600 K": [520, 323, 139, 20], "900 K": [613, 415, 222, 62]}, "seebeck_coefficient_by_axis_microvolt_per_K": {"best conducting": {"300 K": [467, 278, 148, 97], "600 K": [699, 502, 317, 154], "900 K": [768, 570, 374, 188]}, "second": {"300 K": [499, 311, 193, 80], "600 K": [656, 460, 282, 142], "900 K": [750, 553, 359, 183]}, "third": {"300 K": [497, 309, 184, 82], "600 K": [680, 483, 296, 142], "900 K": [753, 555, 360, 181]}}, "conductivity_over_relaxation_time_1e18_per_ohm_m_s": {"300 K": [0.042, 0.42, 4.0, 29], "600 K": [0.031, 0.3, 2.9, 23], "900 K": [0.021, 0.21, 2.1, 18]}, "conductivity_over_relaxation_time_by_axis_1e18_per_ohm_m_s": {"best conducting": {"300 K": [0.053, 0.52, 4.4, 38], "600 K": [0.037, 0.36, 3.6, 30], "900 K": [0.027, 0.27, 2.7, 24]}, "second": {"300 K": [0.043, 0.43, 4.4, 27], "600 K": [0.031, 0.31, 2.8, 21], "900 K": [0.02, 0.2, 1.9, 16]}, "third": {"300 K": [0.031, 0.31, 3.1, 21], "600 K": [0.024, 0.24, 2.3, 17], "900 K": [0.017, 0.17, 1.6, 13]}}, "undoped_seebeck_coefficient_microvolt_per_K": {"900 K": -8}, "undoped_seebeck_coefficient_with_scattering_by_density_of_states_microvolt_per_K": {"900 K": 154}, "undoped_seebeck_coefficient_by_axis_microvolt_per_K": {"best conducting": {"900 K": 3}, "second": {"900 K": -34}, "third": {"900 K": 6}}, "undoped_conductivity_over_relaxation_time_1e18_per_ohm_m_s": {"900 K": 0.00051}, "undoped_conductivity_over_relaxation_time_by_axis_1e18_per_ohm_m_s": {"best conducting": {"900 K": 0.00065}, "second": {"900 K": 0.00049}, "third": {"900 K": 0.00039}}, "undoped_carriers_of_each_sign_per_cm3": {"900 K": 1.2e+16}, "fermi_level_below_the_valence_band_top_eV": {"300 K": [-0.07, -0.01, 0.08, 0.19], "600 K": [-0.24, -0.12, 0.01, 0.16], "900 K": [-0.45, -0.27, -0.09, 0.11]}, "conductivity_mass_in_electron_masses": {"300 K": [0.67, 0.67, 0.71, 0.98], "600 K": [0.92, 0.92, 0.97, 1.2], "900 K": [1.3, 1.3, 1.3, 1.6]}, "seebeck_mass_in_electron_masses": {"300 K": [0.94, 0.99, 1.6, 3.1], "600 K": [2.1, 2.1, 2.4, 3.0], "900 K": [2.6, 2.6, 2.7, 2.8]}, "highest_power_factor_over_relaxation_time_1e10_W_per_m_K2_s": {"300 K": 23, "600 K": 50, "900 K": 60}, "doping_at_that_power_factor_per_cm3": {"300 K": 7e+20, "600 K": 9e+20, "900 K": 1e+21}, "seebeck_coefficient_at_that_power_factor_microvolt_per_K": {"300 K": 106, "600 K": 155, "900 K": 185}, "gap_of_these_bands_eV": 1.6}, "ground_state": {"method": "r²SCAN", "program": "dft", "energy_above_hull_meV_per_atom": 0, "magnetic_order": "none"}, "notes_on_the_results": {"notes": ["The bands are r²SCAN's, corrected by a fit to HSE06's own levels at 51 k-points. Near the edges the fit misses a point that is left out of it by about 14 meV, on average.", "The bands have a gap of 1.60 eV, against a gap of 1.04 eV in r²SCAN with spin–orbit coupling.", "Within 0.3 eV of their top, the valence bands have maxima at the zone-boundary point k = (0.5, 0, 0) (one valley), at the zone-boundary point k = (0, 0.5, 0.5) (one valley, shared by 2 bands, 0.10 eV lower), at a point near k = (0.03, 0, 0.42) (2 valleys, 0.11 eV lower), at a point near k = (0.57, 0, −0.33) (2 valleys, 0.11 eV lower) and further off at other points. Here k is in the reciprocal axes of the conventional cell. Near the valence band's top the fit misses one of HSE06's own levels by 26 meV, so a valley there may be only the fit's, and the holes' masses and coefficients may be well off. Valleys with a barrier of under 15 meV between them count as one.", "The undoped values hang on the gap, and the coefficient above all on the assumption that electrons and holes have the same relaxation time. At 900 K the two sets disagree even in its sign, so the bands alone don't settle it. At 900 K they hold only for a perfect crystal, since a real one's defects can outnumber so few carriers. At 300 and 600 K the gap is too wide for the sums to give them.", "The highest power factor is sought among the dopings of 10¹⁷ to 10²¹ per cm³ that give the coefficient the carriers' own sign, and leave the Fermi level within 0.5 eV of the gap. At 900 K it is still rising at one of those limits.", "The remaining notes are on the crystal's structure and ground state.", "Without spin–orbit coupling, a narrow gap in r²SCAN of a compound of Sb, Te, Hg or Tl can be too wide as well as too narrow."], "on_the_method": {"known_error": "In our only tests with gaps over 1 eV in r²SCAN, on three oxides and TiCoSb, whose gaps reach 2.2 eV, it fell short of all 14 measured coefficients, typically by a third."}}, "run_times": {"this_property": ["r²SCAN+SOC single point with band energies, 9 runs (12 atoms, 40 k-points): from 19 s (bands at 9 k-points) to 41 s (bands at 69 k-points) on 16 vCPUs (AMD EPYC), summing to 5.0 min.", "Gaussian-process model of a hybrid's correction to the bands, 4 runs: 2 to 4 s each on 4 vCPUs (Intel Xeon), summing to 10 s.", "HSE06+SOC single point with band energies, 6 runs (12 atoms, 20 k-points, light settings): from 72 s to 94 s (both of those: bands at 6 k-points) on 32 vCPUs (AMD EPYC), summing to 8.6 min.", "BoltzTraP2, band interpolation and Boltzmann transport (12 atoms, 13 bands, 378 irreducible k-points): 8 s on 4 vCPUs (Intel Xeon).", "BoltzTraP2, band interpolation and search for valleys (12 atoms, 13 bands, 378 irreducible k-points): 5 s on 4 vCPUs (Intel Xeon).", "Together these used 6.0 vCPU-hours."]}}